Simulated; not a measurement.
{"formula": "CaSn(PO4)2", "space_group": "C2/m", "property": "Seebeck coefficient against doping and temperature", "of": {"carriers": "electrons"}, "method": {"name": "Boltzmann equation at a constant relaxation time, on r²SCAN's bands with spin–orbit coupling", "program": "The DFT code and BoltzTraP2 26.3.1", "known_error": "In our only tests with gaps over 1 eV in r²SCAN, on three oxides and TiCoSb, whose gaps reach 2.2 eV, it fell short of all 14 measured coefficients, typically by a third."}, "notes": ["BoltzTraP2 interpolated the bands from 294 k-points that symmetry leaves distinct, and misses further points near the edges by about 1 meV.", "Each mass is that of one parabolic band with as many electrons and the same conductivity or Seebeck coefficient.", "The values without an axis are for grains of all orientations side by side. In so low a symmetry the axes are the conductivity's principal ones, which are found anew at each doping and temperature.", "While one sign of carrier conducts, the coefficient depends on how the relaxation time changes with energy, and not on its length. The second set of values has scattering in proportion to the density of states, which in doped crystals missed measurements by more, nearly always falling short, and sometimes had the wrong sign.", "The highest power factor is sought among the dopings of 10¹⁷ to 10²¹ per cm³ that give the coefficient the carriers' own sign, and leave the Fermi level within 0.5 eV of the gap.", "Doping only moves the Fermi level in the static crystal's bands, which is crude at 10²¹ per cm³. Phonon drag and polarons are left out, and whether the crystal can be so doped or so heated isn't calculated.", "The remaining notes are on the crystal's structure and ground state.", "The gap in r²SCAN is typically 20 to 30% too narrow, by our tests."], "structure": {"cell": {"a": 7.995, "b": 5.278, "c": 7.177, "beta": 91.45}, "sites": [["Ca", "2a", 0, 0, 0], ["Sn", "2c", 0, 0, 0.5], ["P", "4i", 0.3613, 0, 0.7274], ["O", "4i", 0.247, 0, 0.5527], ["O", "4i", 0.2791, 0, 0.9124], ["O", "8j", 0.0257, 0.2588, 0.2861]], "relaxed_in": "r²SCAN", "starting_structure": "a calculated one, made by putting other elements into a structure from the Materials Project or the Crystallography Open Database and relaxing it with the learned potential PET-OMat"}, "values": {"net_doping_per_cm3": [1e+18, 1e+19, 1e+20, 1e+21], "seebeck_coefficient_microvolt_per_K": {"300 K": [-446, -252, -93, -27], "600 K": [-540, -343, -162, -59], "900 K": [-601, -404, -216, -89]}, "seebeck_coefficient_with_scattering_by_density_of_states_microvolt_per_K": {"300 K": [-392, -202, -56, 18], "600 K": [-480, -284, -106, 15], "900 K": [-532, -335, -146, -4]}, "seebeck_coefficient_by_axis_microvolt_per_K": {"best conducting": {"300 K": [-448, -255, -97, -41], "600 K": [-548, -352, -173, -83], "900 K": [-620, -423, -238, -118]}, "second": {"300 K": [-444, -250, -90, -14], "600 K": [-534, -337, -154, -26], "900 K": [-585, -388, -198, -40]}, "third": {"300 K": [-443, -249, -88, 9], "600 K": [-529, -332, -148, -4], "900 K": [-576, -379, -187, -22]}}, "conductivity_over_relaxation_time_1e18_per_ohm_m_s": {"300 K": [0.04, 0.4, 3.7, 23], "600 K": [0.037, 0.36, 3.4, 22], "900 K": [0.032, 0.32, 3.1, 20]}, "conductivity_over_relaxation_time_by_axis_1e18_per_ohm_m_s": {"best conducting": {"300 K": [0.055, 0.55, 5.2, 43], "600 K": [0.052, 0.52, 5.0, 42], "900 K": [0.049, 0.49, 4.8, 41]}, "second": {"300 K": [0.035, 0.34, 3.1, 16], "600 K": [0.031, 0.31, 2.8, 14], "900 K": [0.026, 0.26, 2.4, 12]}, "third": {"300 K": [0.031, 0.31, 2.7, 10], "600 K": [0.027, 0.27, 2.4, 9.5], "900 K": [0.022, 0.22, 2.0, 8.5]}}, "fermi_level_above_the_conduction_band_bottom_eV": {"300 K": [-0.07, 0.0, 0.1, 0.38], "600 K": [-0.2, -0.07, 0.08, 0.36], "900 K": [-0.35, -0.17, 0.03, 0.33]}, "conductivity_mass_in_electron_masses": {"300 K": [0.7, 0.71, 0.76, 1.2], "600 K": [0.77, 0.77, 0.82, 1.3], "900 K": [0.87, 0.87, 0.92, 1.4]}, "seebeck_mass_in_electron_masses": {"300 K": [0.69, 0.69, 0.71, 0.91], "600 K": [0.71, 0.72, 0.74, 1.0], "900 K": [0.77, 0.77, 0.79, 1.0]}, "highest_power_factor_over_relaxation_time_1e10_W_per_m_K2_s": {"300 K": 3.4, "600 K": 9.2, "900 K": 17}, "doping_at_that_power_factor_per_cm3": {"300 K": 5e+19, "600 K": 1e+20, "900 K": 4e+20}, "seebeck_coefficient_at_that_power_factor_microvolt_per_K": {"300 K": -135, "600 K": -139, "900 K": -131}, "gap_of_these_bands_eV": 4.36}, "ground_state": {"method": "r²SCAN", "program": "dft", "energy_above_hull_meV_per_atom": 2, "magnetic_order": "none"}, "notes_on_the_results": {"notes": ["The bands have a gap of 4.36 eV, against a gap of 4.36 eV without spin–orbit coupling.", "Within 0.3 eV of their bottom, the conduction bands have minima at Γ (one valley)."]}, "run_times": {"this_property": ["r²SCAN+SOC single point with band energies, 3 runs (12 atoms, 60 k-points): from 14 s (bands at 49 k-points) to 33 s (bands at 203 k-points) on 16 vCPUs (AMD EPYC), summing to 65 s.", "BoltzTraP2, band interpolation and Boltzmann transport (12 atoms, 7 bands, 294 irreducible k-points): 8 s on 4 vCPUs (AMD EPYC).", "BoltzTraP2, band interpolation and search for valleys (12 atoms, 7 bands, 294 irreducible k-points): 4 s on 4 vCPUs (AMD EPYC).", "Together these used 18 vCPU-minutes."]}}